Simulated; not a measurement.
{"formula": "W3MoSe4S4", "space_group": "P-6m2", "property": "second-order optical susceptibility", "method": {"name": "r²SCAN perturbation theory to third order, for the electrons at low frequency with the ions held, on the structure from r²SCAN+rVV10", "program": "The DFT code, with our own scripts for the figures over directions", "known_error": "In our tests on CdTe, ZnGeP₂, GaAs and ZnO, whose gaps in r²SCAN are under 1.5 eV, the largest entries were 1.2, 1.2, 1.35 and 3.2 times those measured with infrared light (ZnO's by Zu et al., arXiv:2304.14532), and a smaller entry was far rougher."}, "notes": ["The response has local fields but no excitons, and keeps r²SCAN's own gap, which is about 1.2 eV on its k-mesh, though a mesh can miss the band edges.", "d is half of χ⁽²⁾, in Voigt's notation with x along a and z along c. Symmetry, and Kleinman's at low frequency, gives the entries that aren't listed, and all change sign in the inverted crystal.", "A powder's d is Kurtz and Perry's root mean square over orientations, which ignores phase matching. The largest d is a size, without its sign.", "A direction in square brackets is a lattice vector's.", "The values leave out spin–orbit coupling.", "The remaining notes are on the crystal's structure and ground state.", "With spin–orbit coupling a gap in r²SCAN+rVV10 is usually too narrow, so it needn't be nearer the real one than the gap without."], "caution": "The crystal's structure or ground state is in some doubt; see the notes after the results.", "structure": {"cell": {"a": 3.232, "c": 25.639}, "sites": [["W", "1a", 0, 0, 0], ["W", "2h", "1/3", "2/3", 0.2501], ["Mo", "1b", 0, 0, 0.5], ["Se", "2h", "1/3", "2/3", 0.0659], ["Se", "2h", "1/3", "2/3", 0.4344], ["S", "2g", 0, 0, 0.19], ["S", "2g", 0, 0, 0.3103]], "relaxed_in": "r²SCAN+rVV10", "starting_structure": "a calculated one from the Alexandria database"}, "values": {"powder_d_pm_per_V": 11.8, "largest_d_with_pump_and_harmonic_polarised_alike_pm_per_V": 17.1, "light_polarised_for_that_d": "along [1 −1 0]", "d_pm_per_V": {"d22": 17.1}, "refractive_indices_for_light_polarised": {"across c": 3.79, "along c": 2.446}, "miller_ratio_pm_per_V": 0.01}, "ground_state": {"method": "r²SCAN+rVV10", "program": "dft", "energy_above_hull_meV_per_atom": 14, "magnetic_order": "none"}, "notes_on_the_results": {"notes": ["Miller's ratio is the powder's d over the cube of the mean linear susceptibility. The run bounds its own numerical error at 0.02 pm/V in an entry of d.", "The remaining notes are on the crystal's structure and ground state.", "The crystal's relaxation began in space group P3m1 with 12 atoms in the primitive cell, and ended within 0.03 Å of the higher symmetry of space group P-6m2.", "At its size, the gap in r²SCAN+rVV10 is typically 20 to 40% too narrow, by our tests, and can be under half the real one."]}, "run_times": {"this_property": ["r²SCAN DFPT Raman tensors and χ⁽²⁾ with their ground state (12 atoms, 49 k-points, 392-point k-mesh for the density and further k-points of its own for the field's response): 8.0 min on 16 vCPUs (Intel Xeon)."]}}